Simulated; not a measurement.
{"formula": "Sr3La2PuTe6", "space_group": "C2/m", "property": "orbital make-up of the electronic states", "method": {"name": "r²SCAN+rVV10, with Löwdin's projections of the states", "program": "our DFT code", "known_error": "In our tests on 61 crystals, our DFT code and VASP agreed within 0.05 eV on a centre and 1 point on a share nine times in ten, but another choice of orbitals often changes a share by 10 to 60% of itself, and typically moves a centre by 0.1 eV, or by 0.3 for an early metal's d and 0.7 for a metal's p."}, "notes": ["Our DFT code projects the states on free atoms' orbitals, made orthogonal by Löwdin's method, and our own script averages over energy, so counts and shares are approximate.", "A shell's centre is the mean energy of the middle 80% of its filled states, over all its element's atoms, and its marks are the means around their 10% and 90% points. Its count includes its share of the bonds, so a formally empty shell has one too.", "Energies are from the Fermi level, and states are counted down to −12 eV, or −17 for La 5d, Pu 6d, Te 5s and Te 5p. A shell may have gaps between its marks, so its centre is a mean and needn't be a level. Weight in a distant band can pull a mark far out, and the centre too.", "In reality the 5f states of Pu are much changed by spin–orbit coupling and by correlation, which are left out, so their figures are only a rough guide.", "Densities of states are of both spins, and are converged to about 5%, except beside narrow peaks and in dips. Those at the Fermi level are averaged over about 0.1 eV, so beside a steep edge they take in its tail.", "The rest of the states lies in shells that aren't named, such as most elements' outer s, or in no orbital, as between the atoms. Most metals' empty p shells aren't projected on, so their neighbours' counts and shares take in part of that weight.", "The empty d shell of Sr is projected on for the shares, and not for the counts.", "The d shells of Sr, La and Pu are wide enough to take in part of the neighbours' states, so their weight in the filled states and at the Fermi level can be too high.", "The f shell of La is empty in the free atom, so its count is mixed in from other states, and its weight in the filled states and at the Fermi level depends much on the projection.", "These states are calculated without spin–orbit coupling, which would split Te 5p.", "The remaining notes are on the crystal's structure and ground state.", "A partly filled 5f shell has several states in r²SCAN, and a calculation can end in one that is up to 0.1 eV per atom above the lowest, with another gap and another ranking of the magnetic orders. In our tests, r²SCAN's volumes for metals with moments on plutonium ran from 6% too small to 10% too large.", "The ground state's moments on plutonium are the spins alone, without the orbital moments that spin–orbit coupling brings. The real moments on plutonium, and their order, may be quite different, and in many such metals they vanish.", "DFT can miss strong correlation in the 5f bands of plutonium, so the real states at the Fermi level may be quite different.", "r²SCAN+rVV10 can give a metal moments that are too large, or that the real one lacks, and can choose the wrong order."], "values": {"filled_shells": {"La 5d": {"electrons_per_atom": 2.2, "centre_eV": null, "lower_mark_eV": null, "upper_mark_eV": -0.2}, "La 4f": {"electrons_per_atom": 0.2, "centre_eV": -2.53, "lower_mark_eV": -4.1, "upper_mark_eV": -0.1}, "Pu 6d": {"electrons_per_atom": 2.0, "centre_eV": null, "lower_mark_eV": null, "upper_mark_eV": -0.5}, "Pu 5f": {"electrons_per_atom": 5.7, "centre_eV": -0.68, "lower_mark_eV": -1.3, "upper_mark_eV": -0.2}, "Te 5s": {"electrons_per_atom": 1.7, "centre_eV": -12.11, "lower_mark_eV": -12.4, "upper_mark_eV": -11.9}, "Te 5p": {"electrons_per_atom": 4.8, "centre_eV": -3.75, "lower_mark_eV": -4.7, "upper_mark_eV": -3.0}}, "states_at_the_fermi_level_per_eV_per_atom": 0.47, "mean_states_per_eV_per_atom_in_ranges_from_the_fermi_level": {"−1.5 to 0 eV": 0.44, "−0.3 to 0 eV": 0.66, "0 to 0.3 eV": 0.5, "0 to 1.5 eV": 1.88}, "shares_at_the_fermi_level_percent": {"La 5d": 39, "Pu 5f": 22, "Sr 4d": 16, "Pu 6d": 7, "Te 5p": 7, "La 4f": 5, "the rest": 4}, "states_at_the_fermi_level_per_eV_per_atom_of_its_element": {"Sr 4d": 0.3, "La 5d": 1.12, "La 4f": 0.15, "Pu 6d": 0.39, "Pu 5f": 1.24, "Te 5s": 0.003, "Te 5p": 0.062}}, "structure": {"cell": {"a": 20.202, "b": 4.59, "c": 9.295, "beta": 104.11}, "sites": [["Sr", "2a", 0, 0, 0], ["Sr", "4i", 0.3331, 0, 0.6651], ["La", "4i", 0.3332, 0, 0.1647], ["Pu", "2c", 0, 0, 0.5], ["Te", "4i", 0.1644, 0, 0.5859], ["Te", "4i", 0.1673, 0, 0.0831], ["Te", "4i", 0.499, 0, 0.2559]], "relaxed_in": "r²SCAN+rVV10", "starting_structure": "a calculated one from the Alexandria database"}, "ground_state": {"method": "r²SCAN+rVV10", "program": "our DFT code", "energy_above_hull_meV_per_atom": 38, "magnetic_order": "antiferromagnetic"}, "notes_on_the_results": {"notes": ["Part of La 5d lies far down, among the s bands, which pull its lower mark down to −8.7 eV, and can pull its centre too, which comes out at −3.17 eV, so neither is given as a value.", "Part of Pu 6d lies far down, among the s bands, which pull its lower mark down to −12.1 eV, and can pull its centre too, which comes out at −4.46 eV, so neither is given as a value.", "Within 1.5 eV of the Fermi level the density of states, per eV and atom and averaged over about 0.1 eV, is highest (6.32) at +1.20 eV. It stays above half of that from +1.02 to +1.33 eV. Unaveraged, it is under 0.002, as in a gap or a very light band, from about −2.43 to −1.13 eV."]}, "run_times": {"this_property": ["Our DFT code, r²SCAN+rVV10 single point with density of states, 2 runs (24 atoms, 8×8×8 k-mesh, 15×15×15 k-mesh for the density of states, spin-polarised): 23 to 34 min each on 32 vCPUs.", "Of these, the runs added for the analysis of the shells (methods run: r²SCAN+rVV10) used 18 vCPU-hours.", "Of these, the runs added for the analysis of the Fermi level (methods run: r²SCAN+rVV10) used 12 vCPU-hours.", "A calculation may also rest on runs that weren't added for it."]}}